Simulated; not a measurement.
{"formula": "YScPd2", "space_group": "P4/mmm", "property": "plasma frequency and Fermi velocity", "method": {"name": "r²SCAN", "program": "The DFT code and BoltzTraP2 26.3.1", "known_error": "In our tests on 28 metals, its plasma frequencies missed the measured ones by 13% in the median and were mostly too high, most of all in the magnets Fe and FeSn, at 1.7 and 2.6 times the measured."}, "notes": ["BoltzTraP2 interpolated the bands from 243 irreducible k-points. The sums over the Fermi surface are at 300 K, without spin–orbit coupling. The plasma frequency is Drude's, unscreened. All electrons are taken to have one mean free path λ, which isn't calculated. Correlations that make electrons heavier are left out."], "structure": {"cell": {"a": 3.388, "c": 6.835}, "sites": [["Y", "1a", 0, 0, 0], ["Sc", "1b", 0, 0, 0.5], ["Pd", "2h", 0.5, 0.5, 0.2739]], "relaxed_in": "r²SCAN", "starting_structure": "a calculated one from the Alexandria database"}, "values": {"plasma_frequency_eV": 6.02, "rms_fermi_velocity_1e5_m_per_s": 6.77, "resistivity_times_mean_free_path_1e-16_ohm_m2": 9.45, "lowest_plasma_frequency_eV": 5.99, "highest_plasma_frequency_eV": 6.09, "resistivity_times_mean_free_path_along_best_axis_1e-16_ohm_m2": 9.36, "resistivity_times_mean_free_path_along_worst_axis_1e-16_ohm_m2": 9.49}, "ground_state": {"method": "r²SCAN", "program": "dft", "energy_above_hull_meV_per_atom": 29, "magnetic_order": "none"}, "notes_on_the_results": {"notes": ["The plasma frequency is 5.99 eV in the ab plane and 6.09 along c, with a root mean square of 6.02. On their own k-mesh, these sums have 0.59 states per eV and atom at the Fermi level.", "The resistivity times λ is 9.49 × 10⁻¹⁶ Ω m² in the ab plane and 9.36 along c, with a harmonic mean of 9.45."]}, "run_times": {"this_property": ["r²SCAN single point with band energies, 3 runs (4 atoms, 512 k-points): from 10 s (bands at 105 k-points) to 13 s (bands at 320 k-points) on 4 vCPUs (AMD EPYC), summing to 35 s.", "BoltzTraP2, band interpolation and Boltzmann transport, 2 runs (4 atoms, 4 bands): 11 s (105 irreducible k-points) and 11 s (243 irreducible k-points) on 4 vCPUs (AMD EPYC).", "Together these used 3.8 vCPU-minutes."]}}